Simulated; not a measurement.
{"film": "amorphous In–Ga–Zn oxide (In:Ga:Zn = 2:2:1)", "defect": "one added H", "method": "Plane-wave PAW DFT in VASP 6.6.1, with the potentials In_d, Ga_d_GW, Zn, O and H, at 450 eV, in a periodic amorphous cell of about 72 metal atoms, made self-consistent at the one k-point (¼, ¼, ¼). Each run begins with a rough one in PBEsol, which in a charged cell gives a BRMIX warning, as it starts from neutral atoms. Every run is a single point at a structure that r²SCAN relaxed in our DFT code, in a cell that a learned potential had quenched. A defect's structure is a minimum from a search about one site. It needn't be the lowest there, nor its charge the stable one. The cell has one defect for about 100 O, and a uniform background cancels any charge. Its O are matched to the perfect film's by the least movement, which also names any vacant site, and a distance from the defect is from the nearest of that site and its H. r²SCAN and LAK are meta-GGAs, and HSE06 is a screened hybrid. A quadrupole coupling, as NMR sees it, is C_Q = eQV_zz/h, where V_zz is the largest principal value in size of the electric field gradient at the nucleus, with the atoms at rest and no spin. η is that tensor's asymmetry, from 0 to 1, and near 1 the sign of C_Q means little. Q is 2.85783 for ²H, −25.58 for ¹⁷O, 772 for ¹¹⁵In, 107 for ⁷¹Ga and 122 for ⁶⁷Zn, in mb (Pyykkö, Mol. Phys. 116, 1328, 2018), the last good to 8%. The cores are frozen, so their polarisation is left out. The atoms described are any H, any hydroxyl's O, the nearest metal to any H on metal and, where electrons are trapped, the nearby metal or pair of metals whose spheres gain most s electrons in r²SCAN. Beside an H, those must also match the metals that hold the electrons in our DFT code. If that leaves no O or no metal, the most changed one is added, which is that within 4 Å whose 1s level the defect moves most, up or down. In, Ga and Zn count as bonded to O within 2.65, 2.35 and 2.5 Å, and to H within 2.45, 2.2 and 2.25, and H to O within 1.3.", "film's_making": "The film is modelled by 8 cubic, periodic and stoichiometric cells of 168 atoms, with no surface and no hydrogen of their own. A learned potential cooled each from a melt, at 10 K/ps from 1,900 to 700 K, at no pressure. r²SCAN relaxed the cells to zero pressure, though a cube keeps a shear stress of about 1 GPa, and aged them: it put a vacancy (neutral, and +2) or a proton at each O, or a hydride beside each metal atom, relaxed, undid that and relaxed again, and kept any form that was over 0.04 eV lower with no O–O or metal–metal bond. A wider search can still find lower ones. A sputtered or ALD film isn't made so, and its structure may differ.", "known_errors": "Against PySCF's r²SCAN with all electrons in 11 small molecules, the gradients at In, Ga and Zn were on average 10 to 12% too small with the usual potentials, and 2 to 4% with semicore ones, which free the next s and p shells. With either they were about 4% too small at O, and 3% too large at H. In four cells of amorphous InGaZnO₄, semicore potentials raised In's by 10%, Ga's by 9% and Zn's by 4%. No value here is corrected for that. In five defects' cells with the usual potentials, a cutoff of 600 eV or four k-points moved an element's in r²SCAN by under 1% on average. No larger cell was tried, and no second code has repeated a film.", "lab_check": "Against seven measured couplings of Zn, Ga and O in crystalline oxides and hydroxides, r²SCAN's median miss was 20%, which misses our bar of 15%, LAK's 20% and HSE06's 18%. r²SCAN's were 20 to 26% too small at three Ga, 43% at the one Zn, and up to 17% too large at three O. With semicore potentials, which we tried afterwards, its median miss was 18%. We found none at In or H, or in a film.", "series": "Quadrupole couplings: added H atoms in amorphous In–Ga–Zn oxide (In:Ga:Zn = 2:2:1)", "cell": {"name": "cell 8, site 118", "atoms_with_no_defect": "In28 Ga28 Zn14 O98", "side_Å": 12.98, "film's_density_g/cm³": 5.88}, "charge": "+1", "hydrogen_is": "a hydroxyl", "atoms_within_4_Å_of_the_defect_or_described_below,_by_their_numbers_in_this_cell,_xyz_in_Å": "H 168: 0.00 0.00 0.00; O 93: 0.95 -0.11 -0.18; O 126: -2.02 0.44 -0.42; O 87: -0.55 -2.41 0.01; O 100: -1.09 -0.01 2.27; In 10: -1.30 -1.40 -1.67; O 111: 0.29 2.56 0.51; In 3: 2.07 1.35 1.08; In 25: 1.46 -2.09 1.02; In 8: -1.55 1.90 1.24; Zn 59: 1.86 -0.54 -1.95; O 118: 1.81 -0.35 2.37; In 12: 0.75 2.45 -1.61; O 149: 0.61 -1.95 -2.49; In 2: -1.73 -2.22 1.67; O 82: 2.64 1.87 -0.88; O 128: 1.01 1.00 -3.13; O 91: 2.71 -2.21 -0.73; Ga 36: 0.29 -0.59 3.56; O 90: 0.06 -2.38 2.75; Zn 56: -2.66 1.83 -1.69; O 114: -1.87 -0.27 -3.39; O 86: -1.14 2.66 -2.58; O 78: -3.26 -1.93 -0.86; In 14: -3.89 -0.36 0.33", "about_this_form": ["The film doesn't go back once this defect is undone, so its changes include a lasting rearrangement."], "nuclei": [{"nucleus": "²H of atom 168", "is": "a hydroxyl's H", "neighbours_(and_how_many_O_each_metal_has)": "nearest O at 0.970 and 2.11 Å; its O has Zn at 2.04 Å (5 O), In at 2.23 Å (6 O), In at 2.38 Å (7 O)", "C_Q_MHz": {"r²SCAN": 0.278, "LAK": 0.278, "HSE06": 0.28}, "η": {"r²SCAN": 0.05, "LAK": 0.05, "HSE06": 0.05}}, {"nucleus": "¹⁷O of atom 93", "is": "a hydroxyl's O", "neighbours_(and_how_many_O_each_metal_has)": "Zn at 2.04 Å (5 O), In at 2.23 Å (6 O), In at 2.38 Å (7 O); H at 0.970 Å", "from_the_defect_Å": 0.97, "in_the_perfect_film": "Zn at 1.93 Å (5 O), In at 2.13 Å (5 O), In at 2.23 Å (6 O), In at 2.61 Å (6 O)", "moved_from_there_Å": 0.73, "in_the_perfect_film_in_r²SCAN": {"C_Q_MHz": 2.25, "η": 0.67}, "C_Q_MHz": {"r²SCAN": -6.86, "LAK": -7.19, "HSE06": -6.82}, "η": {"r²SCAN": 0.25, "LAK": 0.23, "HSE06": 0.24}}, {"nucleus": "¹¹⁵In of atom 12", "is": "the most changed metal within 4 Å", "neighbours": "O at 2.11, 2.12, 2.14, 2.17 and 2.18 Å; nearest metal Zn at 3.13 Å", "from_the_defect_Å": 3.02, "in_the_perfect_film": "O at 2.12, 2.14, 2.16, 2.22, 2.23 and 2.33 Å; nearest metal Zn at 3.03 Å", "moved_from_there_Å": 0.28, "in_the_perfect_film_in_r²SCAN": {"C_Q_MHz": 160, "η": 0.93}, "C_Q_MHz": {"r²SCAN": 257, "LAK": 255, "HSE06": 270}, "η": {"r²SCAN": 0.57, "LAK": 0.57, "HSE06": 0.58}}], "other_atoms_within_4_Å": {"columns": "the atom (and its neighbours), its distance from the defect in Å, C_Q in MHz in the perfect film in r²SCAN, the same here in r²SCAN, LAK and HSE06, and η here in r²SCAN", "rows": ["O 126 (In3Zn) 2.11 -1.16 -1.57 -1.57 -1.63 0.56", "O 87 (In3Zn) 2.48 1.45 1.42 1.28 1.54 0.54", "O 100 (In3Ga) 2.52 -1.19 1.61 -1.52 1.74 0.96", "In 10 (6 O, was 5 O) 2.54 -201 300 298 315 0.46", "O 111 (In4) 2.63 1.31 2.05 1.94 2.13 0.44", "In 3 (6 O) 2.70 -204 -154 -153 -162 0.64", "In 25 (7 O, was 6 O) 2.75 186 115 115 123 0.95", "In 8 (6 O) 2.75 -193 -227 -225 -236 0.46", "Zn 59 (5 O) 2.75 -26.8 -13.9 -14.3 -14.3 0.33", "O 118 (In3Ga) 3.00 1.12 -0.59 -0.57 -0.60 0.57", "O 149 (In2GaZn, was InGaZn2) 3.22 -3.41 -3.17 -3.02 -3.29 0.57", "In 2 (5 O, was 6 O) 3.27 -283 -322 -319 -342 0.18", "O 82 (In3) 3.36 -3.21 2.98 2.76 3.20 0.73", "O 128 (In2Zn2) 3.44 2.60 -1.93 -1.81 -2.10 0.90", "O 91 (In2Zn2) 3.57 2.81 2.75 2.59 2.91 0.54", "Ga 36 (6 O) 3.62 -15.4 -9.2 -9.4 -9.7 0.33", "O 90 (In2GaZn) 3.64 1.29 -1.53 -1.47 -1.56 0.68", "Zn 56 (4 O) 3.65 15.9 15.9 16.3 16.2 0.46", "O 114 (InGaZn) 3.88 4.71 4.54 4.28 4.71 0.30", "O 86 (InGaZn2) 3.88 2.77 3.24 3.13 3.36 0.39", "O 78 (In2Ga, was In3Ga) 3.89 -2.76 4.37 4.04 4.58 0.64", "In 14 (4 O) 3.92 -343 -322 -317 -342 0.66"]}, "run_times": ["r²SCAN ground state, with core levels and field gradients, in VASP, 2 runs (168 to 169 atoms): 679 to 729 s each on 16 vCPUs (AMD EPYC).", "LAK ground state, with core levels and field gradients, in VASP (169 atoms): 956 s on 16 vCPUs (AMD EPYC).", "HSE06 ground state, with core levels and field gradients, in VASP (169 atoms): 3,615 s on 16 vCPUs (AMD EPYC)."]}